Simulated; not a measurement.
{"formula": "Zn2SnO4", "space_group": "P4_122", "property": "point defect", "of": {"defect": "Sb on Sn's site"}, "method": {"name": "HSE06 supercell at one k-point, with the atoms relaxed from where r²SCAN left them after a search in PBEsol, and corrected for its size, with r²SCAN's changes of energy in a larger supercell of 280 atoms", "program": "VASP 6.6.1, with our DFT code for the band gap and the permittivities, and pydefect 0.10.1 for the correction", "known_error": "Twenty donors' levels were 0.13 eV from measured ones on average, but the eight deeper than 0.1 eV were 0.3 off and the worst 1.2; those tests had no larger supercell and no relaxation in the hybrid."}, "notes": ["Charges from +1 to −1 were calculated, in a supercell of 112 atoms whose images lie 12.2 Å apart. There, at one mean-value k-point, away from Γ, VASP relaxed twelve defect structures with PBEsol, and then, with r²SCAN, the best at each charge that the defect held. A relaxation stops, often at its first step in the second functional, once it is predicted to gain under 4 meV more in the first or 8 meV in the second, and that gain is counted. One that runs out of steps may have up to 50 meV left. The size correction (after Kumagai and Oba) uses a static permittivity of 11.0.", "Only the nearest neighbours are listed, so longer bonds may be left out.", "The remaining notes are on the crystal's structure and ground state.", "The gap of an oxide of Zn, Cd, In or tetravalent Sn in r²SCAN is often half the real one."], "caution": "Some of these results are doubtful; see the notes after them.", "values": {"host_band_gap_eV": 3.32, "stable_charges": [1, 0], "transition_levels": [{"charges": "+1/0", "above_valence_band_eV": 3.29, "below_conduction_band_eV": 0.03, "kind": "shallow donor"}]}, "structure": {"cell": {"a": 6.133, "c": 8.615}, "sites": [["Zn", "4a", 0, 0.2249, 0], ["Zn", "4c", 0.2538, 0.2538, 0.375], ["Sn", "4b", 0.5, 0.234, 0], ["O", "8d", 0.0102, 0.2554, 0.7561], ["O", "8d", 0.2574, 0.4776, 0.9901]], "relaxed_in": "r²SCAN", "starting_structure": "a calculated one from the Alexandria database"}, "ground_state": {"method": "r²SCAN", "program": "our DFT code", "energy_above_hull_meV_per_atom": 8, "magnetic_order": "none"}, "notes_on_the_results": {"notes": ["VASP then relaxed the perfect cell and two of the defect's structures in HSE06, on the same lattice. The perfect cell's atoms moved by up to 0.02 Å, which gained 0.13 eV, and the defect's structures were given the same moves beforehand. The valence-band top is the perfect cell's highest level, moved by r²SCAN's step from its k-point to the true top. The gap of 3.32 eV is HSE06's by our DFT code on r²SCAN's structure, plus the 0.06 eV by which relaxing widened it at the cell's k-point. These values leave out spin–orbit coupling, which hardly changes the ground state's gap.", "With r²SCAN, VASP also relaxed the states that are stable or nearly so in a larger supercell, of 280 atoms whose images lie 16.2 Å apart, and corrected them likewise. That changed their energies by −0.02 eV at +1. HSE06 wasn't run in that cell, and its energies at those charges are given the same changes.", "As the Fermi level rises through the gap, the defect's charge goes from +1 to 0. (+1/0) is shallow: no deeper state of its electron was found, and a hydrogen-like model with a calculated band mass of 0.25 free-electron masses binds it by roughly 0.028 eV. No negative state was found to be stable in the gap.", "Counting from the valence-band top, the study from r²SCAN's energies, in HSE06's gap of 3.26 eV on r²SCAN's structure, has (+1/0) shallow, about 0.028 eV from the conduction-band bottom by a hydrogen-like model.", "At a charge of +1, it has 6 O at 1.96 to 2.02 Å, where Sn had 6 O at 2.02 to 2.10 Å.", "In HSE06 some of the charge is in a band at a charge of 0, so that state is left out.", "The defect's own relaxation in HSE06 gained 0.02 eV at +1.", "At a charge of −1 the extra electrons spread widely from each of the search's usual starting structures that settled in PBEsol, whose conduction band lies too low. So four distorted starting structures were relaxed again at a k-point where that band lies 0.85 eV higher. The lowest structure that kept those electrons localised was relaxed in r²SCAN at the usual k-point, but gave no such state there. A DX centre isn't ruled out.", "These further numbers aren't settled. A state at a charge of 0 isn't counted, since some of the charge is in a band. If it is counted, then by HSE06's own states, at +1 and 0, (+1/0) lies 0.33 eV inside the conduction band. The energy of so spread an electron depends on the cell. At its one k-point, the perfect crystal's lowest empty level lies 0.65 eV above the conduction-band bottom, and the electron gains up to 0.10 eV by exchange with itself.", "A shallow level's depth isn't the hybrid's own, since the model takes its mass and permittivity from the study in r²SCAN. HSE06 often makes so wide a gap too narrow, by a few tenths of an eV or, in the widest, by over 2 eV, so levels may lie further from one edge or both than is given, and one just inside the true gap may be missed."]}, "run_times": {"this_property": ["Our DFT code, HSE06 single point with band energies (28 atoms, 32 k-points, bands at 2 k-points): 2.3 min on 16 vCPUs (AMD EPYC).", "Our DFT code, r²SCAN single point with band energies (28 atoms, 64 k-points, bands at 4 k-points): 20 s on 4 vCPUs (AMD EPYC).", "Our DFT code, r²SCAN DFPT Γ-point phonons, permittivity and Born charges with their ground state (28 atoms, 54 k-points, further k-points of its own for the field's response): 2.7 min on 16 vCPUs (AMD EPYC).", "pydefect, finite-size charge corrections, 17 runs: 2 to 4 s each on 4 vCPUs, summing to 46 s.", "Its runs, timed or not, include those on the perfect crystal, and the semilocal search for the defect's structures."]}}